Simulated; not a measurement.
{"formula": "C4H8CuO6", "space_group": "P-1", "property": "electric field gradients and quadrupole couplings", "method": {"name": "r²SCAN+rVV10", "program": "dft", "known_error": "In our tests on 74 crystals, none a known magnet or with a U, 83 quadrupole couplings lay typically 10% from the measured ones, but small ones can be far off, and in four salts with nearly degenerate d orbitals Fe's Mössbauer splittings were mostly 1.6 to 3 times too large."}, "notes": ["The gradients are for atoms at rest. Vzz is the tensor's principal value of largest size. A coupling is the size of eQVzz/h, for the isotope's tabulated quadrupole moment Q (Stone, IAEA, INDC(NDS)-0833, 2021). A site's number counts its element's sites in the structure's order.", "The gradients are those of the magnetic state, whose order, uneven filling of the orbitals or slight distortion can give a site a gradient or an asymmetry that the structure's symmetry forbids. Where it makes a site's atoms differ, the largest is given. An NQR line leaves out the hyperfine field of that order, which would split it.", "Our tests had no ²H. Where water or a CH₃, NH₃ or NH₄ group turns, a measured coupling is an average, and can be far smaller.", "The remaining notes are on the crystal's structure and ground state.", "r²SCAN binds monovalent Cu in oxides too weakly against divalent Cu and the metal, by about 0.1 eV for each Cu atom in our test against measurement. So it makes Cu₂O unstable against CuO and Cu, though the real one is stable.", "Without a U, the gap in r²SCAN+rVV10 of a compound with moments on an open d shell can be several times too narrow.", "r²SCAN+rVV10 can choose the wrong magnetic order, or give one to a crystal that really has none."], "caution": "Some of these results are doubtful; see the notes after them.", "values": {"sites": {"Cu": {"Vzz_1e21_V_per_m2": -15.3, "asymmetry": 0.03, "Vzz_axis": "towards a neighbouring O", "isotope": "63Cu", "quadrupole_coupling_size_MHz": 81.6, "highest_NQR_line_MHz": 40.8}, "H1": {"Vzz_1e21_V_per_m2": 2.7, "asymmetry": 0.04, "isotope": "2H", "quadrupole_coupling_size_MHz": 0.186, "highest_NQR_line_MHz": 0.142}, "H2": {"Vzz_1e21_V_per_m2": 3.74, "asymmetry": 0.13, "isotope": "2H", "quadrupole_coupling_size_MHz": 0.258, "highest_NQR_line_MHz": 0.202}, "H3": {"Vzz_1e21_V_per_m2": 3.49, "asymmetry": 0.13, "isotope": "2H", "quadrupole_coupling_size_MHz": 0.241, "highest_NQR_line_MHz": 0.188}, "H4": {"Vzz_1e21_V_per_m2": 3.76, "asymmetry": 0.12, "isotope": "2H", "quadrupole_coupling_size_MHz": 0.26, "highest_NQR_line_MHz": 0.203}, "H5": {"Vzz_1e21_V_per_m2": 2.79, "asymmetry": 0.06, "isotope": "2H", "quadrupole_coupling_size_MHz": 0.193, "highest_NQR_line_MHz": 0.148}, "H6": {"Vzz_1e21_V_per_m2": 2.97, "asymmetry": 0.14, "isotope": "2H", "quadrupole_coupling_size_MHz": 0.205, "highest_NQR_line_MHz": 0.161}, "H7": {"Vzz_1e21_V_per_m2": 2.6, "asymmetry": 0.02, "isotope": "2H", "quadrupole_coupling_size_MHz": 0.18, "highest_NQR_line_MHz": 0.136}, "H8": {"Vzz_1e21_V_per_m2": 2.75, "asymmetry": 0.05, "isotope": "2H", "quadrupole_coupling_size_MHz": 0.19, "highest_NQR_line_MHz": 0.145}, "C1": {"Vzz_1e21_V_per_m2": 4.05, "asymmetry": 0.58}, "C2": {"Vzz_1e21_V_per_m2": 1.09, "asymmetry": 0.75}, "C3": {"Vzz_1e21_V_per_m2": 4.03, "asymmetry": 0.59}, "C4": {"Vzz_1e21_V_per_m2": 1.14, "asymmetry": 0.78}, "O1": {"Vzz_1e21_V_per_m2": 10.4, "asymmetry": 0.78, "isotope": "17O", "quadrupole_coupling_size_MHz": 6.44, "highest_NQR_line_MHz": 1.77}, "O2": {"Vzz_1e21_V_per_m2": 10.3, "asymmetry": 0.62, "isotope": "17O", "quadrupole_coupling_size_MHz": 6.4, "highest_NQR_line_MHz": 1.81}, "O3": {"Vzz_1e21_V_per_m2": -9.96, "asymmetry": 0.98, "isotope": "17O", "quadrupole_coupling_size_MHz": 6.17, "highest_NQR_line_MHz": 1.64}, "O4": {"Vzz_1e21_V_per_m2": -13.2, "asymmetry": 0.73, "isotope": "17O", "quadrupole_coupling_size_MHz": 8.14, "highest_NQR_line_MHz": 2.25}, "O5": {"Vzz_1e21_V_per_m2": -13.8, "asymmetry": 0.81, "isotope": "17O", "quadrupole_coupling_size_MHz": 8.52, "highest_NQR_line_MHz": 2.33}, "O6": {"Vzz_1e21_V_per_m2": 10.1, "asymmetry": 0.99, "isotope": "17O", "quadrupole_coupling_size_MHz": 6.23, "highest_NQR_line_MHz": 1.65}}}, "structure": {"cell": {"a": 6.358, "b": 7.565, "c": 7.882, "alpha": 75.02, "beta": 74.31, "gamma": 82.56}, "sites": [["Cu", "2i", 0.0752, 0.3515, 0.4565], ["H", "2i", 0.1704, 0.2919, 1.0246], ["H", "2i", 0.2472, 0.7747, 0.7324], ["H", "2i", 0.2162, -0.0068, 0.3637], ["H", "2i", 0.2686, 0.9803, 0.6402], ["H", "2i", 0.3268, 0.4834, 0.9541], ["H", "2i", 0.4085, 0.1177, 0.3409], ["H", "2i", 0.4355, 0.807, -0.0017], ["H", "2i", 0.4672, 0.1149, 0.8461], ["C", "2i", 0.2013, 0.4241, 0.7506], ["C", "2i", 0.2972, 0.3638, 0.9134], ["C", "2i", 0.3156, 0.6689, 0.2687], ["C", "2i", 0.498, 0.7629, 0.1204], ["O", "2i", 0.0975, 0.5804, 0.727], ["O", "2i", 0.176, 0.7665, 0.3605], ["O", "2i", 0.2252, 0.3134, 0.6512], ["O", "2i", 0.2495, 0.1033, 0.3923], ["O", "2i", 0.3137, 0.8831, 0.7341], ["O", "2i", 0.3099, 0.4988, 0.289]], "relaxed_in": "r²SCAN+rVV10", "starting_structure": "a measured one from the Crystallography Open Database"}, "ground_state": {"method": "r²SCAN+rVV10", "program": "dft", "energy_above_hull_meV_per_atom": 92, "magnetic_order": "antiferromagnetic"}, "notes_on_the_results": {"notes": ["By Löwdin's projections, Cu's d orbitals hold 9.29 electrons, and dxy + dx²−y² − (dxz + dyz)/2 − dz² is −0.59, with z along the axis of Vzz. These counts move charge from anions to cations, so they compare only between sites with like neighbours, and to about 0.03 electron. A positive imbalance makes Vzz more positive, but uneven p orbitals, which aren't counted, often outweigh it.", "Where the asymmetry is near 1, Vzz's sign and axis say little."]}, "run_times": {"this_property": ["r²SCAN+rVV10 single point with electric field gradients (76 atoms, 60 k-points, spin-polarised): 1.9 min on 16 vCPUs (AMD EPYC).", "r²SCAN+rVV10 single point (76 atoms, 60 k-points, spin-polarised): 2.7 min on 16 vCPUs (AMD EPYC).", "Together these used 73 vCPU-minutes."]}}